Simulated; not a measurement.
{"formula": "Li5UO5", "space_group": "C2/m", "property": "refractive index and optical absorption", "method": {"name": "r²SCAN+U by independent particles, moved to HSE06's gap, without excitons, local fields, phonons or spin–orbit coupling", "program": "dft", "known_error": "We have no test on magnets, and in our tests on 54 other crystals with direct gaps over 1.2 eV, it missed the refractive index measured below the gap by 3% on average."}, "notes": ["In a magnet one shift for all transitions is crude, and those within an ion's own shell, which colour many such crystals, are missing. With uranium, spin–orbit coupling could lower the edge by anything from almost nothing to about 1.2 eV, and no value from this spectrum is corrected for that. If p, d or f levels of uranium form a band edge, spin–orbit coupling mixes them, which can brighten a weak or forbidden transition, though not one that parity forbids, and can shrink the spread between polarisations. r²SCAN+U misplaces the f levels of uranium, so the transitions from or to them are unreliable.", "Spin–orbit coupling, which is left out, splits a partly filled f shell, and may change the gap and this spectrum markedly.", "The onsets share the error of HSE06's gap. We have no test on such magnets, and in our tests on four magnetic dioxides of actinides HSE06 missed the measured gap by 0.3 eV on average.", "The remaining notes are on the crystal's structure and ground state.", "The ground state's moments on uranium are the spins alone, without the orbital moments that spin–orbit coupling brings. The real moments on uranium, and their order, may be quite different, or they may vanish.", "In our tests on UO₂, CeO₂ and CeF₃, the gap in r²SCAN+U was about 1 to 3 eV too narrow (against the measured gaps in Chen and Kaltsoyannis, J. Phys. Chem. C 126, 11426, 2022; Lukens et al., Chemical Science, 2023; and Itoh et al., Journal of Luminescence, 2009).", "With spin–orbit coupling a gap in r²SCAN+U is usually too narrow, so it needn't be nearer the real one than the gap without.", "r²SCAN+U can choose the wrong magnetic order, or give one to a crystal that really has none."], "structure": {"cell": {"a": 10.051, "b": 4.341, "c": 6.04, "beta": 110.93}, "sites": [["Li", "2a", 0, 0, 0], ["Li", "4i", 0.2823, 0, 0.1553], ["Li", "4i", 0.3104, 0, 0.6401], ["U", "2c", 0, 0, 0.5], ["O", "2d", 0, 0.5, 0.5], ["O", "4i", 0.1485, 0, 0.3173], ["O", "4i", 0.1716, 0, 0.8233]], "relaxed_in": "r²SCAN+U (U = 1 eV on uranium)", "starting_structure": "a calculated one from the Alexandria database"}, "values": {"refractive_index_at_long_wavelengths": 1.82, "electronic_permittivity": 3.3, "refractive_index_at_589_nm": 1.85, "refractive_index_at_589_nm_by_polarisation": {"at 25° from c": 1.84, "at 3° from b": 1.84, "at 46° from a": 1.87}, "birefringence_at_long_wavelengths": 0.031, "birefringence_at_589_nm": 0.032, "abbe_number": 36, "onset_of_direct_absorption_at_1_per_μm_eV": 4.34, "onset_above_band_gap_eV": 0.45, "onset_of_direct_absorption_at_10_per_μm_eV": 5.73, "direct_absorption_at_589_nm_per_μm": 0, "efficiency_of_an_ideal_solar_cell_0.5_μm_thick_by_direct_absorption_percent": 0.0}, "ground_state": {"method": "r²SCAN+U", "program": "dft", "energy_above_hull_meV_per_atom": 12, "magnetic_order": "antiferromagnetic"}, "notes_on_the_results": {"notes": ["Every transition is moved up by 1.18 eV, which makes the least direct gap 3.90 eV, as in HSE06. That is also its band gap, to within 0.02 eV.", "The transition across r²SCAN+U's least direct gap is forbidden or nearly so: its Kane energy 2|p|²/m is under 0.01 eV. The first transition at that point whose mean Kane energy is 1 eV or more lies 3.00 eV higher.", "Direct absorption that is under 1 per μm, but can still matter in a thick piece, begins at the least direct gap of 3.90 eV.", "Some polarisation reaches 1 per μm at 3.96 eV, and each has done so by 4.38 eV. But they don't all reach it at once until 5.48 eV.", "Up to 11 eV, the mean ε₂, smoothed by 0.1 eV, has peaks of 3.9 at 7.3 eV, 3.8 at 8.2 eV and 4.1 at 10.8 eV."]}, "run_times": {"this_property": ["HSE06 single point with band energies, 2 runs (22 atoms, 32 k-points, bands at 6 k-points, spin-polarised): 6.5 to 8.6 min each on 16 vCPUs (Intel Xeon).", "PBEsol+U single point, 2 runs (22 atoms, 12 k-points, spin-polarised): 6 to 19 s each on 4 vCPUs.", "PBEsol+U search for the lowest filling of the orbitals (22 atoms, 12 k-points, spin-polarised, light settings): 11 s on 4 vCPUs (Intel Xeon).", "r²SCAN+U single point with independent-particle optics, 2 runs (22 atoms, 144 k-points, spin-polarised): 19 s (1 k-point for the optics, 57 empty bands) and 22 min (82 empty bands, k·p interpolation between the k-points) on 16 vCPUs.", "Together these used 10 vCPU-hours."]}}